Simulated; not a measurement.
{"formula": "HgCd5O6", "space_group": "C2/m", "property": "Bader charges", "method": {"name": "r²SCAN, with Bader's analysis of the density", "program": "our DFT code", "known_error": "In our tests on over 100 crystals, our DFT code's and VASP's mean charges of an element differed by 0.01 e in the median, and by about 0.3 e at most, in perchlorates, where our DFT code's match a calculation with all the electrons."}, "notes": ["A Bader charge is not an oxidation state: in a salt it's usually smaller, and in an alloy it also counts how the atoms share the space.", "Our own script averages the atoms' charges, and gives any maximum of the density on a bond between two like atoms of a non-metal or metalloid to those atoms.", "Electrons between the atoms, as in an electride, count as an atom's unless the density has a maximum there.", "The values leave out spin–orbit coupling."], "caution": "The crystal's structure or ground state is in some doubt; see the notes after the results.", "values": {"mean_charges_e": {"Hg": 0.95, "Cd": 1.26, "O": -1.21}, "mean_basin_volumes_Å3": {"Hg": 17.2, "Cd": 13.9, "O": 12.0}}, "structure": {"cell": {"a": 5.806, "b": 10.03, "c": 5.803, "beta": 109.75}, "sites": [["Hg", "2a", 0, 0, 0], ["Cd", "2d", 0, 0.5, 0.5], ["Cd", "4g", 0, 0.3334, 0], ["Cd", "4h", 0, 0.1653, 0.5], ["O", "4i", 0.2578, 0, 0.742], ["O", "8j", 0.2458, 0.3292, 0.7473]], "relaxed_in": "r²SCAN", "starting_structure": "a calculated one from the Alexandria database"}, "ground_state": {"method": "r²SCAN", "program": "our DFT code", "energy_above_hull_meV_per_atom": 39, "magnetic_order": "none"}, "notes_on_the_results": {"notes": ["The remaining notes are on the crystal's structure and ground state.", "The ground state's bands, in r²SCAN, touch or overlap only slightly, and that functional can close a real gap."]}, "run_times": {"this_property": ["Our DFT code, r²SCAN single point with Bader charges (12 atoms, 576 k-points): 13 s on 16 vCPUs (AMD EPYC)."]}}